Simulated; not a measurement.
{"formula": "K2Hg3Sn2S8", "space_group": "Aea2", "property": "Mössbauer parameters", "of": {"nucleus": "119Sn"}, "method": {"name": "r²SCAN+rVV10", "program": "dft", "known_error": "In our tests its isomer shifts missed 27 measured ones by 0.12 mm/s on average, and its splittings were typically a quarter off, and too large for tin(II)."}, "notes": ["The parameters are for atoms at rest. Velocities are for the γ ray of 23.87 keV. The splitting has the sign of eQVzz, for the excited level's tabulated quadrupole moment Q of −132 mb (Stone, IAEA, INDC(NDS)-0833, 2021).", "The isomer shift is against CaSnO₃ or SnO₂, from the density at the nucleus by a straight line that is fitted to the measured shifts of 27 sites. How well it ranks similar crystals hasn't been tested.", "Spin–orbit coupling is left out, which can move the gradients at and beside Hg and Sn. In our tests it moved some heavy elements' by next to nothing, and Bi's in Bi₂Se₃ by over half.", "Where the asymmetry is near 1, the signs and Vzz's axis say little.", "The remaining notes are on the crystal's structure and ground state.", "The gap in r²SCAN+rVV10 is typically 20 to 30% too narrow, by our tests."], "values": {"sites": {"Sn": {"isomer_shift_mm_per_s": 1.33, "quadrupole_splitting_mm_per_s": 0.49, "Vzz_1e21_V_per_m2": -5.32, "asymmetry": 0.87, "Vzz_axis": "towards a neighbouring S"}}}, "structure": {"cell": {"a": 19.596, "b": 9.959, "c": 8.32}, "sites": [["K", "8b", 0.1203, 0.213, 0], ["Hg", "4a", 0, 0, 0.3497], ["Hg", "8b", 0.2448, 0.4648, 0.1837], ["Sn", "8b", 0.1315, 0.2188, 0.5017], ["S", "8b", 0.0275, 0.2308, 0.3432], ["S", "8b", 0.124, 0.0163, 0.6608], ["S", "8b", 0.1331, 0.4212, 0.6614], ["S", "8b", 0.2308, 0.2158, 0.343]], "relaxed_in": "r²SCAN+rVV10", "starting_structure": "a measured one from the Crystallography Open Database"}, "ground_state": {"method": "r²SCAN+rVV10", "program": "dft", "energy_above_hull_meV_per_atom": 1, "magnetic_order": "none"}, "notes_on_the_results": {"notes": ["By Löwdin's projections, Sn's valence shell holds 1.16 s and 2.01 p electrons, of which the p orbital along the axis of Vzz holds 0.67 electrons, and the two across it 0.67 each on average. These counts move charge from anions to cations, so they compare only between sites with like neighbours, and to about 0.03 electron. In our tests an imbalance of under 0.2 electron followed the gradient poorly. In a few test crystals an s electron was worth about +3.6 mm/s of shift, and a p electron −0.4."]}, "run_times": {"this_property": ["r²SCAN+rVV10 single point with electric field gradients (30 atoms, 50 k-points): 36 s on 16 vCPUs (AMD EPYC).", "r²SCAN+rVV10 single point (30 atoms, 50 k-points): 51 s on 16 vCPUs (AMD EPYC).", "Together these used 23 vCPU-minutes."]}}